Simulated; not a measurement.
{"formula": "Mg5Te4S", "space_group": "P3m1", "property": "effective masses", "method": {"name": "r²SCAN+rVV10 without spin–orbit coupling or phonons, as the bare bands' conductivity masses, averaged over each edge's carriers at 300 K", "program": "The DFT code and BoltzTraP2 26.3.1", "known_error": "In our tests against HSE06 with spin–orbit coupling, r²SCAN's mean masses were 8% off for the electrons of 12 semiconductors and 13% off for the holes of nine, which were mostly too light."}, "notes": ["A carrier's mass is the harmonic mean over directions.", "The distance to the next band is the least at one k-point, among the states within 0.1 eV of the edge.", "Spin–orbit coupling on its heavy atoms can change the masses markedly.", "Spin–orbit coupling splits a degenerate valence top, and can make the holes' density-of-states mass lighter.", "Values are capped at 50 mₑ. A heavier mass is only rough, and the interpolation's noise can make it far too light.", "The remaining notes are on the crystal's structure and ground state.", "The gap in r²SCAN+rVV10 is typically 20 to 30% too narrow, by our tests.", "With spin–orbit coupling a gap in r²SCAN+rVV10 is usually too narrow, so it needn't be nearer the real one than the gap without."], "values": {"electron_mass_mₑ": 0.48, "electron_masses_by_direction_mₑ": {"in the ab plane": 0.33, "along c": 6.9}, "electron_density_of_states_mass_mₑ": 0.44, "effective_density_of_conduction_states_at_300_K_per_cm3": 7.4e+18, "conduction_bottom_at": "Γ", "distance_to_the_next_conduction_band_eV": 0.63, "hole_mass_mₑ": 1.4, "hole_masses_by_direction_mₑ": {"in the ab plane": 0.93, "along c": "over 50"}, "hole_density_of_states_mass_mₑ": 1.7, "effective_density_of_valence_states_at_300_K_per_cm3": 5.6e+19, "valence_top_at": "Γ", "distance_to_the_next_valence_band_eV": 0.0}, "structure": {"cell": {"a": 4.452, "c": 36.175}, "sites": [["Mg", "1a", 0, 0, 0], ["Mg", "1a", 0, 0, 0.1863], ["Mg", "1a", 0, 0, 0.3727], ["Mg", "1a", 0, 0, 0.5818], ["Mg", "1a", 0, 0, 0.791], ["Mg", "1b", "1/3", "2/3", 0.0814], ["Mg", "1b", "1/3", "2/3", 0.2677], ["Mg", "1b", "1/3", "2/3", 0.4772], ["Mg", "1b", "1/3", "2/3", 0.6864], ["Mg", "1b", "1/3", "2/3", 0.8956], ["Te", "1a", 0, 0, 0.1091], ["Te", "1a", 0, 0, 0.2955], ["Te", "1a", 0, 0, 0.5046], ["Te", "1a", 0, 0, 0.7137], ["Te", "1a", 0, 0, 0.9228], ["Te", "1b", "1/3", "2/3", 0.4], ["Te", "1b", "1/3", "2/3", 0.6092], ["Te", "1b", "1/3", "2/3", 0.8183], ["S", "1b", "1/3", "2/3", 0.0144], ["S", "1b", "1/3", "2/3", 0.2007]], "relaxed_in": "r²SCAN+rVV10", "starting_structure": "a calculated one from the Alexandria database"}, "ground_state": {"method": "r²SCAN+rVV10", "program": "dft", "energy_above_hull_meV_per_atom": 50, "magnetic_order": "none"}, "notes_on_the_results": {"notes": ["Holes, whose edge lies at Γ: 0.93 mₑ in the ab plane and 18000 along c, with a harmonic mean of 1.40. Their density-of-states mass, with all bands and valleys, is 1.71 mₑ. Two bands meet at the edge."]}, "run_times": {"this_property": ["r²SCAN+rVV10 single point with band energies, 6 runs (20 atoms, 25 k-points): from 13 s (bands at 10 k-points) to 84 s (bands at 320 k-points) on 16 vCPUs (AMD EPYC), summing to 4.1 min.", "r²SCAN+rVV10 single point with band energies (20 atoms, 25 k-points, bands at 1 k-point): 20 s on 4 vCPUs (AMD EPYC).", "BoltzTraP2, band interpolation and Boltzmann transport (20 atoms, 12 bands, 97 irreducible k-points): 7 s on 4 vCPUs (AMD EPYC).", "Together these used 68 vCPU-minutes."]}}